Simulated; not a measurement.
{"formula": "SrCu3Rh4O12", "space_group": "Im-3", "property": "magnetic ground state among collinear orders", "method": {"name": "r²SCAN+U (U = 3 eV on Cu)", "program": "dft", "known_error": "It can choose the wrong order, or give one to a crystal that really has none, and on three antiferromagnets of divalent Cu in our tests, r²SCAN with a U made the strongest coupling 1.3 to 1.9 times the measured one. Its competing phases and elements may have used any of our builds. Put on one zero, their energies agreed within 0.13 meV per atom in nine of ten, but about one magnetic run in fifty ended in another state."}, "notes": ["The moments are spins alone, and a site's is that within a sphere whose radius is about 0.4 of its atom's shortest bond. That holds only a third to three quarters of a 4d or 5d ion's spin."], "caution": "Some of these results are doubtful; see the notes after them.", "values": {"magnetic_order": "ferromagnetic", "kind_of_order_is_decided_in_this_method": false, "net_moment_μB_per_formula_unit": 7.0, "magnetisation_T": 0.39, "site_moments_μB": {"Cu": 0.65, "Rh": 0.5, "O": 0.21}, "spin_polarisation_at_fermi_level_percent": -77, "whole_band_gap_of_the_insulating_spin_eV": 1.01, "list_of_orders": [{"order": "parallel spins", "energy_meV_per_magnetic_atom": 0}, {"order": "spins opposed in 1/3 of the Cu–Rh pairs at 3.23 Å, 2/3 of the Cu–Cu pairs at 3.73 Å and none of the Rh–Rh pairs at 3.73 Å", "energy_meV_per_magnetic_atom": 6.5}, {"order": "spins opposed in 2/3 of the Cu–Rh pairs at 3.23 Å, 2/3 of the Cu–Cu pairs at 3.73 Å and none of the Rh–Rh pairs at 3.73 Å", "energy_meV_per_magnetic_atom": 12.0}, {"order": "Cu opposed to Rh (spins opposed in all of the Cu–Rh pairs at 3.23 Å, none of the Cu–Cu pairs at 3.73 Å and none of the Rh–Rh pairs at 3.73 Å) (0.4 μB on Rh)", "energy_meV_per_magnetic_atom": 16.2}]}, "structure": {"cell": {"a": 7.462}, "sites": [["Sr", "2a", 0, 0, 0], ["Cu", "6b", 0, 0.5, 0.5], ["Rh", "8c", 0.25, 0.25, 0.25], ["O", "24g", 0, 0.1772, 0.3097]], "relaxed_in": "r²SCAN+U (U = 3 eV on Cu)", "starting_structure": "a calculated one from the Alexandria database"}, "ground_state": {"method": "r²SCAN+U", "program": "dft", "energy_above_hull_meV_per_atom": 17}, "notes_on_the_results": {"notes": ["By their coarse meshes of k-points, the list's energies can be several meV off.", "The polarisation is averaged over about 0.1 eV, and is negative since it favours the minority spin.", "The magnetic order is undecided, since the lowest states are too close to rank with confidence. One of them has a net moment of 5.0 μB per formula unit, and the values are for another.", "This is the lowest state found from 11 collinear starts. The list's distances and energies, per Cu or Rh atom, are from rougher runs with fewer k-points, on the structure relaxed from parallel spins. With the two compared states relaxed and with the full k-points, the best other state lies 3.0 meV per Cu or Rh atom higher. The list leaves out further states, from +15.6 up.", "The Rh ions lie on a symmetry axis and, by a rough count from the net moment, may have their d level partly filled, and no run started from a Jahn–Teller distortion that alternates from ion to ion. So r²SCAN+U could have missed a gap that needs such a distortion, or an order of the orbitals or charges.", "The electrons with a U may settle in several states, and this is the lowest that a search found in this cell.", "It is a half-metal, with its gap in the majority spin. The polarisation's average reaches an edge of that gap, so the polarisation isn't a half-metal's 100% in the other spin, and the crystal may only be near one.", "The crystal comes out as a metal with its U, which suits insulators: a U favours moments, and an order of charges or orbitals that would open a gap can be missed.", "The ground state leaves out spin–orbit coupling, which is strong on Rh, and can change or remove the moments, and with them the order and any gap."]}}